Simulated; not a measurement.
{"formula": "ThPuP2", "space_group": "R-3m", "property": "orbital make-up of the electronic states", "method": {"name": "r²SCAN, with Löwdin's projections of the states", "program": "our DFT code", "known_error": "In our tests on 61 crystals, our DFT code and VASP agreed within 0.05 eV on a centre and 1 point on a share nine times in ten, but another choice of orbitals often changes a share by 10 to 60% of itself, and typically moves a centre by 0.1 eV, or by 0.3 for an early metal's d and 0.7 for a metal's p."}, "notes": ["Our DFT code projects the states on free atoms' orbitals, made orthogonal by Löwdin's method, and our own script averages over energy, so counts and shares are approximate.", "A shell's centre is the mean energy of the middle 80% of its filled states, over all its element's atoms, and its marks are the means around their 10% and 90% points. Its count includes its share of the bonds, so a formally empty shell has one too.", "Energies are from the Fermi level, and states are counted down to −12 eV, or −17 for Th 6d, Pu 6d and P 3p. A shell may have gaps between its marks, so its centre is a mean and needn't be a level. Weight in a distant band can pull a mark far out, and the centre too.", "In reality the 5f states of Pu are much changed by spin–orbit coupling and by correlation, which are left out, so their figures are only a rough guide.", "Densities of states are of both spins, and are converged to about 5%, except beside narrow peaks and in dips. Those at the Fermi level are averaged over about 0.1 eV, so beside a steep edge they take in its tail.", "The rest of the states lies in shells that aren't named, such as most elements' outer s, or in no orbital, as between the atoms. Most metals' empty p shells aren't projected on, so their neighbours' counts and shares take in part of that weight.", "The d shells of Th and Pu are wide enough to take in part of the neighbours' states, so their weight in the filled states and at the Fermi level can be too high.", "The f shell of Th is empty in the free atom, so its count is mixed in from other states, and its weight in the filled states and at the Fermi level depends much on the projection.", "These states are calculated without spin–orbit coupling, which would split Th 5f and Th 6d.", "The remaining notes are on the crystal's structure and ground state.", "A partly filled 5f shell has several states in r²SCAN, and a calculation can end in one that is up to 0.1 eV per atom above the lowest, with another gap and another ranking of the magnetic orders. In our tests, r²SCAN's volumes for metals with moments on plutonium ran from 6% too small to 10% too large.", "The ground state's moments on plutonium are the spins alone, without the orbital moments that spin–orbit coupling brings. The real moments on plutonium, and their order, may be quite different, and in many such metals they vanish.", "DFT can miss strong correlation in the 5f bands of plutonium, so the real states at the Fermi level may be quite different.", "r²SCAN can give a metal moments that are too large, or that the real one lacks, and can choose the wrong order."], "values": {"filled_shells": {"Th 6d": {"electrons_per_atom": 2.6, "centre_eV": null, "lower_mark_eV": null, "upper_mark_eV": -0.9}, "Th 5f": {"electrons_per_atom": 0.5, "centre_eV": -2.21, "lower_mark_eV": -5.7, "upper_mark_eV": -0.5}, "Pu 6d": {"electrons_per_atom": 2.3, "centre_eV": null, "lower_mark_eV": null, "upper_mark_eV": -0.9}, "Pu 5f": {"electrons_per_atom": 5.3, "centre_eV": -1.11, "lower_mark_eV": -2.1, "upper_mark_eV": -0.3}, "P 3p": {"electrons_per_atom": 3.6, "centre_eV": -2.88, "lower_mark_eV": -4.2, "upper_mark_eV": -2.0}}, "states_at_the_fermi_level_per_eV_per_atom": 0.23, "mean_states_per_eV_per_atom_in_ranges_from_the_fermi_level": {"−1.5 to 0 eV": 0.92, "−0.3 to 0 eV": 0.48, "0 to 0.3 eV": 1.03, "0 to 1.5 eV": 0.88}, "shares_at_the_fermi_level_percent": {"Pu 5f": 44, "Pu 6d": 19, "Th 6d": 15, "Th 5f": 11, "P 3p": 9, "the rest": 3}, "states_at_the_fermi_level_per_eV_per_atom_of_its_element": {"Th 6d": 0.13, "Th 5f": 0.097, "Pu 6d": 0.17, "Pu 5f": 0.4, "P 3p": 0.04}}, "structure": {"cell": {"a": 4.109, "c": 20.099}, "sites": [["Th", "3a", 0, 0, 0], ["Pu", "3b", 0, 0, 0.5], ["P", "6c", 0, 0, 0.2487]], "relaxed_in": "r²SCAN", "starting_structure": "a calculated one from the Alexandria database"}, "ground_state": {"method": "r²SCAN", "program": "our DFT code", "energy_above_hull_meV_per_atom": 0, "magnetic_order": "antiferromagnetic"}, "notes_on_the_results": {"notes": ["Part of Th 6d lies far down, among the s bands, which pull its lower mark down to −9.0 eV, and can pull its centre too, which comes out at −3.27 eV, so neither is given as a value.", "Part of Pu 6d lies far down, among the s bands, which pull its lower mark down to −10.2 eV, and can pull its centre too, which comes out at −3.69 eV, so neither is given as a value.", "Within 1.5 eV of the Fermi level the density of states, per eV and atom and averaged over about 0.1 eV, is highest (2.40) at −1.20 eV. It stays above half of that from −1.33 to −1.02 eV. Within 1.5 eV of the Fermi level it is lowest (0.19) at −0.05 eV."]}, "run_times": {"this_property": ["Our DFT code, r²SCAN single point with density of states (8 atoms, 10×10×10 k-mesh, 19×19×19 k-mesh for the density of states, spin-polarised): 1.9 min on 16 vCPUs (Intel Xeon)."]}}